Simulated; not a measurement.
{"material": "amorphous Al₀.₉Mg₀.₁O₁.₄₅ on InP", "family": "amorphous insulators on silicon, germanium and other cubic channels", "design": {"channel": "InP", "host": "Al", "guest": "Mg", "share": 0.1, "nitrogen": 0}, "what": "one cell of amorphous Al₀.₉Mg₀.₁O₁.₄₅", "formula": "Al46Mg5O74", "method": "Quenched from the melt with the learned potential PET-MAD, which also gave the vibrations, and relaxed with its cell in r²SCAN (our DFT code). The gap with vibrations is from one snapshot, so its difference from the gap at rest is noisy. A gap is at Γ. It passes over one filled level for every 20 anions, and up to as many empty ones that are spread over fewer than ten atoms. Our DFT code is version 0.2.0, and VASP is version 6.6.1, in our patched build r10. PET-MAD gives forces in two ways, as the gradient of its energy and by a quicker direct prediction, which needn't agree with it. This cell was quenched with the gradient, and the glasses in the method's own check against measurements with the direct forces. The optical permittivity is from r²SCAN in VASP.", "check_against_measurements": {"summary": "This method failed its check, against internal photoemission from one group on 12 channels and photoemission from seven groups on silicon. Between channels, a change in the insulator's conduction edge over the channel's valence edge was 0.68 eV off (root mean square), where 0.5 was allowed and predicting no change gives 0.70. A change of insulator was 0.69 eV off for electrons, against 0.64, and 0.87 for holes, against 0.92. Without silica, both were about twice as far off as predicting no change. Against internal photoemission, the conduction edges of insulators other than silica lay 0.5 eV too low on silicon, on average, and 0.5 eV too high on germanium. Barriers for holes were 0.7 eV too high on average, and Al₂O₃'s and HfO₂'s on silicon 0.9 to 2.3 eV too high. Nine of the alloy channels weren't compared, SiGe among them. The channel's gap, which the barrier for electrons subtracts, is unchecked, as are the density, the permittivity and the bonds.", "properties": {}}, "caveats": ["By our own rule, a cell is partly crystallised if its cations' strongest Bragg peak is over half a perfect crystal's. Glassy ones have 0.15 to 0.4 of it, and some lie between.", "The hybrid's gaps of these glasses can miss those of real films by about 2 eV either way. Silica's is 9.9 eV against a measured 8.9 (Afanas'ev and Stesmans, 2000)."], "quench_ps": 14.4, "partly_crystallised": false, "density_g_cm3": 3.221, "optical_permittivity_zz": 2.826, "gap_ev": {"r2scan": 4.702, "hse06": 5.761, "dielectric_dependent_pbe0": 7.566, "dielectric_dependent_pbe0_with_vibrations": 7.161}, "cations": {"Al": {"anions_around": 4.674, "median_bond_angstrom": 1.819}, "Mg": {"anions_around": 4.8, "median_bond_angstrom": 2.032}}, "largest_force_left_ev_angstrom": 0.027, "structure_from_learned_potential": {"lattice_angstrom": [[10.963, 0.0, 0.0], [0.0, 10.963, 0.0], [0.0, 0.0, 10.963]], "sites_fractional": [["O", 0.3674, 0.4607, 0.0358], ["O", 0.7077, 0.8018, 0.4206], ["O", 0.0179, 0.4092, 0.4275], ["O", 0.5341, 0.2941, 0.9657], ["Al", 0.6472, 0.5558, 0.6873], ["O", 0.1976, 0.2281, 0.0245], ["Al", 0.3811, 0.6612, 0.7204], ["O", 0.897, 0.3279, 0.677], ["Al", 0.4398, 0.5468, 0.9198], ["O", 0.5411, 0.6434, 0.7701], ["O", 0.9797, 0.7665, 0.0213], ["O", 0.1739, 0.8143, 0.8373], ["Al", 0.5651, 0.0727, 0.4339], ["O", 0.7425, 0.1823, 0.834], ["Al", 0.1876, 0.3884, 0.4461], ["O", 0.5283, 0.1262, 0.8136], ["Al", 0.9476, 0.063, 0.01], ["Al", 0.2497, 0.5292, 0.1223], ["Al", 0.4934, 0.3005, 0.808], ["Al", 0.4505, 0.5352, 0.4575], ["Al", 0.2621, 0.3777, 0.7397], ["Mg", 0.1839, 0.1232, 0.5385], ["Al", 0.9348, 0.0167, 0.5486], ["Al", 0.971, 0.5743, 0.4346], ["O", 0.3397, 0.6377, 0.1959], ["Al", 0.2899, 0.7862, 0.1951], ["Al", 0.9941, 0.0978, 0.3007], ["O", 0.8666, 0.7991, 0.2329], ["Al", 0.8042, 0.9099, 0.3404], ["O", 0.8528, 0.3666, 0.2152], ["O", 0.3783, 0.8744, 0.3002], ["Al", 0.8407, 0.3166, 0.0626], ["O", 0.1544, 0.6048, 0.0153], ["O", 0.9491, 0.2197, 0.983], ["Mg", 0.5258, 0.6125, 0.1778], ["O", 0.0551, 0.2333, 0.238], ["Al", 0.1643, 0.6529, 0.8525], ["Al", 0.6042, 0.7876, 0.827], ["O", 0.3276, 0.8663, 0.0617], ["O", 0.7275, 0.6998, 0.6179], ["O", 0.3363, 0.6655, 0.8834], ["O", 0.9716, 0.159, 0.4726], ["Al", 0.8566, 0.6357, 0.2254], ["Al", 0.4811, 0.3633, 0.1023], ["O", 0.2571, 0.0768, 0.1707], ["O", 0.9551, 0.9108, 0.4244], ["O", 0.7574, 0.3343, 0.4675], ["O", 0.2491, 0.8213, 0.5073], ["O", 0.8318, 0.5939, 0.0731], ["O", 0.2154, 0.6055, 0.6941], ["O", 0.2521, 0.2559, 0.3849], ["Al", 0.2175, 0.0652, 0.0108], ["Al", 0.906, 0.3053, 0.5142], ["O", 0.5767, 0.5687, 0.9957], ["O", 0.1763, 0.3549, 0.6045], ["O", 0.6419, 0.902, 0.7275], ["O", 0.4026, 0.6475, 0.5644], ["O", 0.0101, 0.007, 0.1532], ["O", 0.3133, 0.0154, 0.8898], ["Al", 0.2989, 0.0159, 0.3103], ["O", 0.4766, 0.3674, 0.4548], ["Al", 0.6862, 0.6424, 0.4569], ["Al", 0.3781, 0.0899, 0.7664], ["Al", 0.861, 0.8269, 0.9248], ["O", 0.0559, 0.008, 0.6527], ["Al", 0.6147, 0.3279, 0.544], ["Mg", 0.0294, 0.4531, 0.7032], ["O", 0.5012, 0.8462, 0.9267], ["Al", 0.9914, 0.5899, 0.0109], ["O", 0.6124, 0.5159, 0.5371], ["O", 0.0003, 0.5996, 0.8395], ["O", 0.5928, 0.1659, 0.5632], ["O", 0.2783, 0.521, 0.4373], ["O", 0.7743, 0.4, 0.942], ["O", 0.54, 0.6514, 0.3688], ["O", 0.5236, 0.9051, 0.5069], ["Mg", 0.6996, 0.3539, 0.2964], ["O", 0.4107, 0.0951, 0.3914], ["Al", 0.0126, 0.4022, 0.2282], ["Al", 0.4247, 0.253, 0.3495], ["Al", 0.6814, 0.8603, 0.579], ["Al", 0.0047, 0.8462, 0.1582], ["O", 0.8098, 0.587, 0.3737], ["O", 0.9283, 0.8207, 0.7732], ["O", 0.5733, 0.0419, 0.0783], ["Al", 0.2323, 0.6545, 0.5289], ["Al", 0.0801, 0.3143, 0.9634], ["O", 0.7783, 0.9929, 0.5653], ["Al", 0.7303, 0.5627, 0.9487], ["O", 0.155, 0.0142, 0.3879], ["O", 0.0021, 0.4264, 0.0508], ["Al", 0.5009, 0.897, 0.0753], ["O", 0.3246, 0.041, 0.6246], ["O", 0.7759, 0.5411, 0.7801], ["O", 0.9994, 0.5702, 0.2553], ["Al", 0.2196, 0.2481, 0.1957], ["Al", 0.5422, 0.8277, 0.337], ["O", 0.3857, 0.2769, 0.1963], ["Al", 0.1123, 0.8467, 0.4118], ["O", 0.4043, 0.4539, 0.7876], ["O", 0.3861, 0.8258, 0.7255], ["Al", 0.0645, 0.9204, 0.7884], ["O", 0.5974, 0.2003, 0.3156], ["O", 0.181, 0.4149, 0.2112], ["Mg", 0.6709, 0.0791, 0.7055], ["O", 0.0865, 0.6868, 0.4552], ["Al", 0.3352, 0.846, 0.8893], ["O", 0.7367, 0.7308, 0.901], ["O", 0.1358, 0.3892, 0.8357], ["O", 0.6223, 0.3678, 0.7142], ["Al", 0.3734, 0.8942, 0.5819], ["O", 0.0779, 0.0176, 0.9233], ["O", 0.6307, 0.974, 0.3147], ["Al", 0.6751, 0.0982, 0.2071], ["Al", 0.884, 0.6608, 0.721], ["O", 0.346, 0.2449, 0.7585], ["O", 0.5631, 0.79, 0.1767], ["O", 0.7289, 0.1991, 0.0891], ["Al", 0.6311, 0.1535, 0.9587], ["O", 0.9431, 0.5745, 0.5981], ["O", 0.8288, 0.0635, 0.2829], ["O", 0.1375, 0.8134, 0.2456], ["O", 0.8269, 0.971, 0.9727], ["O", 0.5741, 0.4411, 0.2062], ["Al", 0.7775, 0.3335, 0.7911]]}, "structure_after_r2scan": {"lattice_angstrom": [[10.891, -0.03, -0.114], [-0.03, 11.031, -0.017], [-0.114, -0.017, 10.928]], "sites_fractional": [["O", 0.3666, 0.4613, 0.0371], ["O", 0.7082, 0.8021, 0.4212], ["O", 0.0174, 0.4086, 0.4276], ["O", 0.5324, 0.2914, 0.9681], ["Al", 0.6461, 0.5579, 0.6866], ["O", 0.1973, 0.2297, 0.0235], ["Al", 0.3796, 0.6637, 0.7201], ["O", 0.8978, 0.3287, 0.6787], ["Al", 0.4389, 0.545, 0.9206], ["O", 0.5403, 0.6432, 0.7698], ["O", 0.9792, 0.7677, 0.0197], ["O", 0.1742, 0.8148, 0.8395], ["Al", 0.5673, 0.0735, 0.4336], ["O", 0.7423, 0.1847, 0.8359], ["Al", 0.1881, 0.3876, 0.4463], ["O", 0.5286, 0.1244, 0.8147], ["Al", 0.945, 0.0647, 0.0068], ["Al", 0.2496, 0.5284, 0.124], ["Al", 0.4938, 0.2987, 0.8086], ["Al", 0.4497, 0.5352, 0.4573], ["Al", 0.2616, 0.3734, 0.7423], ["Mg", 0.1845, 0.1234, 0.5353], ["Al", 0.936, 0.0172, 0.5488], ["Al", 0.9705, 0.573, 0.4335], ["O", 0.3396, 0.6373, 0.199], ["Al", 0.2889, 0.7843, 0.1947], ["Al", 0.9965, 0.0984, 0.2984], ["O", 0.8665, 0.7996, 0.2317], ["Al", 0.8043, 0.9086, 0.3399], ["O", 0.8524, 0.368, 0.2141], ["O", 0.3784, 0.8743, 0.2999], ["Al", 0.8404, 0.3167, 0.0616], ["O", 0.1557, 0.6066, 0.0162], ["O", 0.9484, 0.2208, 0.982], ["Mg", 0.5265, 0.6126, 0.1789], ["O", 0.0539, 0.2343, 0.2368], ["Al", 0.1651, 0.6543, 0.8524], ["Al", 0.6029, 0.7879, 0.8267], ["O", 0.3302, 0.8621, 0.0621], ["O", 0.728, 0.7006, 0.6182], ["O", 0.3374, 0.6646, 0.8832], ["O", 0.9748, 0.1595, 0.4749], ["Al", 0.858, 0.637, 0.2239], ["Al", 0.4794, 0.3621, 0.1034], ["O", 0.2552, 0.0766, 0.1694], ["O", 0.9546, 0.9083, 0.4282], ["O", 0.7581, 0.334, 0.4684], ["O", 0.2496, 0.8215, 0.5055], ["O", 0.8345, 0.5941, 0.0712], ["O", 0.2137, 0.6107, 0.6924], ["O", 0.2516, 0.2552, 0.3861], ["Al", 0.2168, 0.0687, 0.0087], ["Al", 0.9081, 0.3046, 0.5157], ["O", 0.5772, 0.5686, 0.9971], ["O", 0.1762, 0.3566, 0.6049], ["O", 0.6433, 0.9011, 0.7283], ["O", 0.4029, 0.6471, 0.5648], ["O", 0.007, 0.0079, 0.1512], ["O", 0.3132, 0.0153, 0.8911], ["Al", 0.2979, 0.014, 0.3086], ["O", 0.4754, 0.3671, 0.4559], ["Al", 0.6871, 0.6427, 0.4565], ["Al", 0.3773, 0.0879, 0.767], ["Al", 0.8602, 0.8275, 0.9212], ["O", 0.0585, 0.0074, 0.6539], ["Al", 0.6157, 0.3276, 0.5446], ["Mg", 0.03, 0.4567, 0.703], ["O", 0.5032, 0.8465, 0.9281], ["Al", 0.9924, 0.5907, 0.0097], ["O", 0.6142, 0.516, 0.536], ["O", 0.0012, 0.6008, 0.8382], ["O", 0.5948, 0.1663, 0.5637], ["O", 0.2768, 0.5207, 0.4369], ["O", 0.7713, 0.4005, 0.942], ["O", 0.5386, 0.6522, 0.3703], ["O", 0.5242, 0.9036, 0.5071], ["Mg", 0.7006, 0.3547, 0.2965], ["O", 0.4109, 0.0945, 0.3907], ["Al", 0.0128, 0.4031, 0.2279], ["Al", 0.4237, 0.2518, 0.3509], ["Al", 0.6834, 0.8609, 0.5801], ["Al", 0.003, 0.8486, 0.1559], ["O", 0.8089, 0.5889, 0.3708], ["O", 0.9277, 0.8198, 0.7707], ["O", 0.5748, 0.0403, 0.0792], ["Al", 0.2321, 0.6551, 0.5266], ["Al", 0.0789, 0.3162, 0.9629], ["O", 0.7792, 0.994, 0.5672], ["Al", 0.7298, 0.5625, 0.9476], ["O", 0.1525, 0.0145, 0.3841], ["O", 0.0019, 0.4275, 0.0496], ["Al", 0.5025, 0.8956, 0.0775], ["O", 0.326, 0.04, 0.6229], ["O", 0.7761, 0.5411, 0.7795], ["O", 0.0001, 0.5694, 0.2563], ["Al", 0.2182, 0.2481, 0.1959], ["Al", 0.5422, 0.8279, 0.3389], ["O", 0.3846, 0.2767, 0.1972], ["Al", 0.1108, 0.8457, 0.4113], ["O", 0.404, 0.4501, 0.7898], ["O", 0.3861, 0.8266, 0.7262], ["Al", 0.0648, 0.9199, 0.7886], ["O", 0.598, 0.2002, 0.3152], ["O", 0.1817, 0.4146, 0.2122], ["Mg", 0.6722, 0.078, 0.7075], ["O", 0.0849, 0.6871, 0.4542], ["Al", 0.3359, 0.8465, 0.8905], ["O", 0.7365, 0.7294, 0.8999], ["O", 0.1358, 0.39, 0.8362], ["O", 0.6206, 0.3671, 0.714], ["Al", 0.3749, 0.8944, 0.5817], ["O", 0.0762, 0.0188, 0.9225], ["O", 0.6311, 0.9747, 0.3166], ["Al", 0.6764, 0.0983, 0.2087], ["Al", 0.8833, 0.6607, 0.7189], ["O", 0.3443, 0.2414, 0.76], ["O", 0.5652, 0.7894, 0.1792], ["O", 0.7309, 0.1978, 0.0904], ["Al", 0.6311, 0.1519, 0.9596], ["O", 0.9415, 0.5744, 0.5963], ["O", 0.8305, 0.0621, 0.285], ["O", 0.1366, 0.8138, 0.2447], ["O", 0.8248, 0.9711, 0.9661], ["O", 0.5727, 0.4418, 0.2085], ["Al", 0.7776, 0.3341, 0.7913]]}, "run_times": ["r²SCAN and HSE06 on the channel's crystal in our DFT code (8 atoms): 28 s on 16 vCPUs (AMD EPYC).", "melt and quench of the insulator on the channel with PET-MAD, 10 runs (274 atoms): 1,284 to 1,619 s each on 16 vCPUs (AMD EPYC).", "r²SCAN relaxation of the stack in our DFT code, 10 runs (274 atoms): 150 to 341 s each on 16 vCPUs (AMD EPYC, Intel Xeon).", "melt, quench and vibrations of the glass with PET-MAD, on its energy's gradient, 6 runs (125 atoms): 2,507 to 2,859 s each on 4 vCPUs (Intel Xeon).", "r²SCAN relaxation of the glass in our DFT code, 6 runs (125 atoms): 58 to 301 s each on 16 vCPUs (AMD EPYC, Intel Xeon).", "levels of the glass in our DFT code, once with HSE06 and twice with dielectric-dependent PBE0, 6 runs (125 atoms): 125 to 426 s each on 16 vCPUs (AMD EPYC, Intel Xeon)."]}